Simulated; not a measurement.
{"series": "O going under Cu(100)", "what_changes": "the coverage", "about": "These values are gathered from the members' own records, and the series may have further members that aren't given here. A pair of members is compared in the methods that have both. The methods disagree on it if two put it in opposite orders, each by more than any stated margin, and it's otherwise too close to tell if one is within that margin. Signs are counted likewise. A percentage is null where the mean size is within the margin. Agreement between methods doesn't show that they're right.", "quantities": [{"quantity": "the shallow state's energy over that on the face, in eV", "methods_and_checks": ["Plane-wave PAW DFT in VASP 6.6.1, with its usual datasets at 450 eV. rev-vdW-DF2 made the structures, from the proposals of the learned potential PET-MAD. RPBE, BEEF-vdW and r²SCAN+rVV10 are single points on those, with all lengths scaled to each one's own lattice. The face is an ideal one, in a small cell with no other defect, and energies are electronic unless they say otherwise. The shallow zone is the first 2 to 3 Å under the face, and the deep one the next as many. The values are for one atom going under, while any others stay on the face. Our check against measurements, mostly quoted ones, had only lone atoms in pure metals, with no halogen and only two on a lattice site. It added the interstitials' zero-point energies. For the deepest H's energy against the enthalpy of solution in the bulk, in 14 cases (H), rev-vdW-DF2 was off by a mean 0.11 eV (24% of their mean size), and by 21% in the changes between them, which met our mark. The first figure is 42% in RPBE, 52% in BEEF-vdW and 23% in r²SCAN+rVV10. For the face's state against the deepest, beside the enthalpy of segregation, in 15 cases (C, S, Si and H), rev-vdW-DF2 was off by a mean 0.29 eV (23% of their mean size), and by 56% in the changes between them, which missed our mark. The first figure is 25% in RPBE, 25% in BEEF-vdW and 30% in r²SCAN+rVV10. Those on a lattice site were off by 0.70 eV (50%) and 0.75 eV (79%), against measurements that we had marked beforehand as weak. For the barriers against measured ones, most of which are of diffusion in the bulk and were set beside the inner hop's, in 15 cases (C, H, N and O), rev-vdW-DF2 was off by a mean 0.24 eV (18% of their mean size), and by 34% in the changes between them, which missed our mark. The first figure is 17% in RPBE, 19% in BEEF-vdW and 19% in r²SCAN+rVV10."], "members": [{"member": "1.7 on each nm²", "rev-vdW-DF2": 2.33, "RPBE": 2.33, "BEEF-vdW": 2.15, "r²SCAN+rVV10": 2.61}, {"member": "5.1 on each nm²", "rev-vdW-DF2": 1.14, "RPBE": 1.27, "BEEF-vdW": 1.06, "r²SCAN+rVV10": 1.25}], "agreement": {"margin": 0.05, "all methods": {"on_each_member's_sign": {"agree": 2, "disagree": 0}, "on_each_pair's_order": {"agree": 1, "disagree": 0}}, "RPBE against rev-vdW-DF2": {"on_each_member's_sign": {"agree": 2, "disagree": 0}, "on_each_pair's_order": {"agree": 1, "disagree": 0}, "mean_difference": 0.065, "mean_absolute_difference_as_percent_of_the_mean_size": 3.7, "mean_absolute_difference_in_changes_between_members_as_percent_of_their_mean_size": 10.9}, "BEEF-vdW against rev-vdW-DF2": {"on_each_member's_sign": {"agree": 2, "disagree": 0}, "on_each_pair's_order": {"agree": 1, "disagree": 0}, "mean_difference": -0.13, "mean_absolute_difference_as_percent_of_the_mean_size": 7.5, "mean_absolute_difference_in_changes_between_members_as_percent_of_their_mean_size": 8.4}, "r²SCAN+rVV10 against rev-vdW-DF2": {"on_each_member's_sign": {"agree": 2, "disagree": 0}, "on_each_pair's_order": {"agree": 1, "disagree": 0}, "mean_difference": 0.195, "mean_absolute_difference_as_percent_of_the_mean_size": 11.2, "mean_absolute_difference_in_changes_between_members_as_percent_of_their_mean_size": 14.3}}}, {"quantity": "the deep state's energy over that on the face, in eV", "methods_and_checks": ["Plane-wave PAW DFT in VASP 6.6.1, with its usual datasets at 450 eV. rev-vdW-DF2 made the structures, from the proposals of the learned potential PET-MAD. RPBE, BEEF-vdW and r²SCAN+rVV10 are single points on those, with all lengths scaled to each one's own lattice. The face is an ideal one, in a small cell with no other defect, and energies are electronic unless they say otherwise. The shallow zone is the first 2 to 3 Å under the face, and the deep one the next as many. The values are for one atom going under, while any others stay on the face. Our check against measurements, mostly quoted ones, had only lone atoms in pure metals, with no halogen and only two on a lattice site. It added the interstitials' zero-point energies. For the deepest H's energy against the enthalpy of solution in the bulk, in 14 cases (H), rev-vdW-DF2 was off by a mean 0.11 eV (24% of their mean size), and by 21% in the changes between them, which met our mark. The first figure is 42% in RPBE, 52% in BEEF-vdW and 23% in r²SCAN+rVV10. For the face's state against the deepest, beside the enthalpy of segregation, in 15 cases (C, S, Si and H), rev-vdW-DF2 was off by a mean 0.29 eV (23% of their mean size), and by 56% in the changes between them, which missed our mark. The first figure is 25% in RPBE, 25% in BEEF-vdW and 30% in r²SCAN+rVV10. Those on a lattice site were off by 0.70 eV (50%) and 0.75 eV (79%), against measurements that we had marked beforehand as weak. For the barriers against measured ones, most of which are of diffusion in the bulk and were set beside the inner hop's, in 15 cases (C, H, N and O), rev-vdW-DF2 was off by a mean 0.24 eV (18% of their mean size), and by 34% in the changes between them, which missed our mark. The first figure is 17% in RPBE, 19% in BEEF-vdW and 19% in r²SCAN+rVV10."], "members": [{"member": "1.7 on each nm²", "rev-vdW-DF2": 2.04, "RPBE": 2.02, "BEEF-vdW": 1.87, "r²SCAN+rVV10": 2.29}, {"member": "5.1 on each nm²", "rev-vdW-DF2": 1.76, "RPBE": 1.77, "BEEF-vdW": 1.62, "r²SCAN+rVV10": 1.95}], "agreement": {"margin": 0.05, "all methods": {"on_each_member's_sign": {"agree": 2, "disagree": 0}, "on_each_pair's_order": {"agree": 1, "disagree": 0}}, "RPBE against rev-vdW-DF2": {"on_each_member's_sign": {"agree": 2, "disagree": 0}, "on_each_pair's_order": {"agree": 1, "disagree": 0}, "mean_difference": -0.005, "mean_absolute_difference_as_percent_of_the_mean_size": 0.8, "mean_absolute_difference_in_changes_between_members_as_percent_of_their_mean_size": 10.7}, "BEEF-vdW against rev-vdW-DF2": {"on_each_member's_sign": {"agree": 2, "disagree": 0}, "on_each_pair's_order": {"agree": 1, "disagree": 0}, "mean_difference": -0.155, "mean_absolute_difference_as_percent_of_the_mean_size": 8.2, "mean_absolute_difference_in_changes_between_members_as_percent_of_their_mean_size": 10.7}, "r²SCAN+rVV10 against rev-vdW-DF2": {"on_each_member's_sign": {"agree": 2, "disagree": 0}, "on_each_pair's_order": {"agree": 1, "disagree": 0}, "mean_difference": 0.22, "mean_absolute_difference_as_percent_of_the_mean_size": 11.6, "mean_absolute_difference_in_changes_between_members_as_percent_of_their_mean_size": 21.4}}}, {"quantity": "the barrier from the face to the shallow state, in eV", "methods_and_checks": ["Plane-wave PAW DFT in VASP 6.6.1, with its usual datasets at 450 eV. rev-vdW-DF2 made the structures, from the proposals of the learned potential PET-MAD. RPBE, BEEF-vdW and r²SCAN+rVV10 are single points on those, with all lengths scaled to each one's own lattice. The face is an ideal one, in a small cell with no other defect, and energies are electronic unless they say otherwise. The shallow zone is the first 2 to 3 Å under the face, and the deep one the next as many. The values are for one atom going under, while any others stay on the face. Our check against measurements, mostly quoted ones, had only lone atoms in pure metals, with no halogen and only two on a lattice site. It added the interstitials' zero-point energies. For the deepest H's energy against the enthalpy of solution in the bulk, in 14 cases (H), rev-vdW-DF2 was off by a mean 0.11 eV (24% of their mean size), and by 21% in the changes between them, which met our mark. The first figure is 42% in RPBE, 52% in BEEF-vdW and 23% in r²SCAN+rVV10. For the face's state against the deepest, beside the enthalpy of segregation, in 15 cases (C, S, Si and H), rev-vdW-DF2 was off by a mean 0.29 eV (23% of their mean size), and by 56% in the changes between them, which missed our mark. The first figure is 25% in RPBE, 25% in BEEF-vdW and 30% in r²SCAN+rVV10. Those on a lattice site were off by 0.70 eV (50%) and 0.75 eV (79%), against measurements that we had marked beforehand as weak. For the barriers against measured ones, most of which are of diffusion in the bulk and were set beside the inner hop's, in 15 cases (C, H, N and O), rev-vdW-DF2 was off by a mean 0.24 eV (18% of their mean size), and by 34% in the changes between them, which missed our mark. The first figure is 17% in RPBE, 19% in BEEF-vdW and 19% in r²SCAN+rVV10."], "members": [{"member": "1.7 on each nm²", "rev-vdW-DF2": 2.35, "RPBE": 2.36, "BEEF-vdW": 2.18, "r²SCAN+rVV10": 2.64}, {"member": "5.1 on each nm²", "rev-vdW-DF2": 1.59, "RPBE": 1.65, "BEEF-vdW": 1.47, "r²SCAN+rVV10": 1.76}], "agreement": {"margin": 0.05, "all methods": {"on_each_member's_sign": {"agree": 2, "disagree": 0}, "on_each_pair's_order": {"agree": 1, "disagree": 0}}, "RPBE against rev-vdW-DF2": {"on_each_member's_sign": {"agree": 2, "disagree": 0}, "on_each_pair's_order": {"agree": 1, "disagree": 0}, "mean_difference": 0.035, "mean_absolute_difference_as_percent_of_the_mean_size": 1.8, "mean_absolute_difference_in_changes_between_members_as_percent_of_their_mean_size": 6.6}, "BEEF-vdW against rev-vdW-DF2": {"on_each_member's_sign": {"agree": 2, "disagree": 0}, "on_each_pair's_order": {"agree": 1, "disagree": 0}, "mean_difference": -0.145, "mean_absolute_difference_as_percent_of_the_mean_size": 7.4, "mean_absolute_difference_in_changes_between_members_as_percent_of_their_mean_size": 6.6}, "r²SCAN+rVV10 against rev-vdW-DF2": {"on_each_member's_sign": {"agree": 2, "disagree": 0}, "on_each_pair's_order": {"agree": 1, "disagree": 0}, "mean_difference": 0.23, "mean_absolute_difference_as_percent_of_the_mean_size": 11.7, "mean_absolute_difference_in_changes_between_members_as_percent_of_their_mean_size": 15.8}}}]}